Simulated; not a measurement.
{"formula": "La2MnIr2", "space_group": "Immm", "property": "magnetocrystalline anisotropy and orbital moments", "method": {"name": "r²SCAN with spin–orbit coupling, in the projected form, by second variation, summed by tetrahedra", "program": "dft", "known_error": "On 20 ferromagnetic metals in our tests, given their measured structures and orders, it had the measured easy direction for 16 and the anisotropy constant within a factor of two for 10, but another order can reverse its sign. r²SCAN has no unique form for spins that can tilt. On 60 random magnets with small cells, in the DFT code but with smearing, older PAW data and coarser k-meshes, the spin–orbit part in its multicollinear form, which we trust less, differed from the projected form's by a median of 21%, and had the other sign for 6. In the projected form, second variation came within 10% of self-consistent runs for 56 of the 58 of those that had both."}, "notes": ["With so heavy an element, second variation can be a third off a self-consistent result.", "The anisotropy is for 0 K, and includes the dipolar energy. We haven't tested the orbital moments against measurements.", "The remaining notes are on the crystal's structure and ground state.", "r²SCAN can give a metal moments that are too large, or that the real one lacks, and can choose the wrong order."], "caution": "The crystal's structure or ground state is in some doubt; see the notes after the results.", "values": {"anisotropy_constant_MJ_per_m3": 0.55, "anisotropy_energy_meV_per_magnetic_atom": 0.38, "easy_axis": "[0.77 1 0]", "hard_axis": "[1 −0.40 0]", "direction_is_clear_of_the_k_point_error": true, "orbital_moments_μB": {"spins along [0.77 1 0]": {"Mn": 0.025, "Ir": 0.011}, "spins along c": {"Mn": 0.026, "Ir": 0.003}}}, "structure": {"cell": {"a": 4.283, "b": 5.894, "c": 8.815}, "sites": [["La", "4i", 0, 0, 0.3037], ["Mn", "2b", 0, 0.5, 0.5], ["Ir", "4g", 0, 0.2505, 0]], "relaxed_in": "r²SCAN", "starting_structure": "a calculated one from the Alexandria database"}, "ground_state": {"method": "r²SCAN", "program": "dft", "energy_above_hull_meV_per_atom": 4, "magnetic_order": "antiferromagnetic"}, "notes_on_the_results": {"notes": ["In the calculated order, spins are opposed in all of the Mn–Mn pairs at 4.28 Å and in half at 5.72 Å. The real crystal's pattern can be another.", "Spin–orbit coupling is added to the collinear state by second variation. In r²SCAN the spin moments within atomic spheres are Mn ±3.81 μB.", "The easiest direction is [0.77 1 0]. Spins along c cost 0.383 meV per magnetic atom more, and along [1 −0.40 0], the hardest, 1.685. The barrier between the first two is K = 0.55 MJ/m³, to within about 0.09 from the k-points and how they are summed. The order has less symmetry than the crystal, and this is for the domain whose spins are reversed by the shortest step along [1 −1 1] and kept by that along [111].", "In meV per magnetic atom, the energy along c less that along [0.77 1 0] is made of +0.274 from spin–orbit coupling in second variation with smearing, +0.122 from removing the smearing and −0.013 from the dipolar fields between the atoms (without a sample's shape). Half the change in each element's spin–orbit energy is La −0.277, Mn +0.061, Ir +0.400. That splits what two elements cause together equally between them, and would add up to the first part if second order were exact.", "Orbital moments are means over a site's atoms, projected on orthogonalised (Löwdin) atomic orbitals, in second variation, and positive where parallel to the atom's spin.", "The dipolar part is summed over the spin density of the run without spin–orbit coupling. It leaves out each atom's field on itself, taking an atom to be all the points that lie nearest to it. With touching spheres as the atoms, it would be −0.018 meV per magnetic atom, in place of −0.013.", "In its projected form, r²SCAN sees the spin density only along the direction that is being tested, so a tilt of the spins away from that direction has no exchange field.", "The finest k-mesh has 4,725 points. The directions' energies are summed on it by tetrahedra, which have no smearing but converge more slowly with the k-mesh. The density, the spin and orbital moments and the elements' shares have a Gaussian smearing of 0.1 eV. The PAW data and the cutoff, of 627 eV, are the defaults of the DFT code.", "The remaining notes are on the crystal's structure and ground state.", "In its magnetic order, a distortion strains the crystal by up to 0.6% and shifts atoms by up to 0.02 Å, which is averaged out in the structure that is given."]}, "run_times": {"this_property": ["r²SCAN single point (10 atoms, 175 k-points, spin-polarised): 1.9 min on 8 vCPUs (Intel Xeon).", "NumPy and SciPy, dipolar sum over the spin density: 5 s on 8 vCPUs (Intel Xeon).", "r²SCAN single point with force-theorem magnetic anisotropy, continued from the converged state, 2 runs (10 atoms, 175 k-points, spin-polarised): 7.2 min (1,400-point k-mesh for the non-self-consistent bands) and 19 min (4,725-point k-mesh for the non-self-consistent bands) on 8 vCPUs (Intel Xeon).", "Together these used 3.7 vCPU-hours."]}}